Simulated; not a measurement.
{"formula": "Y3Ge2", "space_group": "P4/mbm", "property": "magnetic ordering temperature, exchange couplings and magnons", "method": {"name": "r²SCAN linear response, with a classical Monte Carlo", "program": "The DFT code and UppASD 6.0.2"}, "notes": ["The spins are turned slightly, with all the electrons free to relax, and the energy is mapped on E = −Σ J e·e over pairs of unit vectors, so a positive J favours parallel spins.", "The response is on a k-mesh of 432 points, with 112 empty bands and a smearing of 0.1 eV.", "The Curie–Weiss temperature is much rougher than an ordering temperature, and can have the wrong sign where couplings compete.", "A coupling's neighbours are the number of such pairs that an atom of its first site has, on average.", "An element's sites are numbered as they come in the structure."], "caution": "Some of these results are doubtful; see the notes after them.", "values": {"curie_temperature_K": 50, "mean_field_temperature_K": 65, "curie_weiss_temperature_K": 63, "model_keeps_the_order": true, "magnon_bandwidth_meV": 245, "mean_spins_with_what_they_induce_μB": {"Y1": 0.31, "Y2": 0.18}, "chief_couplings": [{"pair": "Y1–Y2", "distance_Å": 3.52, "neighbours": 8, "J_meV": 2.13}, {"pair": "Y1–Y2", "distance_Å": 5.68, "neighbours": 8, "J_meV": 0.38}, {"pair": "Y2–Y2", "distance_Å": 3.7, "neighbours": 1, "J_meV": 1.18}, {"pair": "Y2–Y2", "distance_Å": 3.97, "neighbours": 4, "J_meV": -0.03}, {"pair": "Y2–Y2", "distance_Å": 4.26, "neighbours": 2, "J_meV": 1.17}, {"pair": "Y2–Y2", "distance_Å": 5.62, "neighbours": 2, "J_meV": -1.33}, {"pair": "Y2–Y2", "distance_Å": 7.03, "neighbours": 1, "J_meV": -0.65}, {"pair": "Y1–Y1", "distance_Å": 5.36, "neighbours": 4, "J_meV": 0.74}]}, "structure": {"cell": {"a": 7.587, "c": 4.255}, "sites": [["Y", "2a", 0, 0, 0], ["Y", "4h", 0.1726, 0.6726, 0.5], ["Ge", "4g", 0.376, 0.876, 0]], "relaxed_in": "r²SCAN", "starting_structure": "a calculated one from the Alexandria database"}, "ground_state": {"method": "r²SCAN", "program": "dft", "energy_above_hull_meV_per_atom": 80, "magnetic_order": "ferromagnetic", "kind_of_order_is_decided_in_this_method": false}, "notes_on_the_results": {"notes": ["No d or f shell in it has a moment of over 0.25 μB, so the model takes the atoms with the largest moments for its spins. Such moments needn't act as rigid spins, so its temperatures may be far off.", "In this calculation it is a metal.", "All of one atom's couplings add up to: Y1 +21.5, Y2 +13.6 meV. The model fades them out between 7 and 14 Å, and each sum is of the faded ones, though the chief couplings are given whole.", "In the model this order is stable against every small turn, so no spiral, canting or other order lies lower.", "Moments this small change their size as they turn, which the model leaves out, so the temperatures may be wrong by a factor of two or more. Couplings that oppose this order cancel 32% of those that favour it. The Monte Carlo's figure is sensitive to errors in that share.", "The magnons are from linear spin-wave theory without anisotropy, and the long waves' energy doesn't go as the square of their wavevector, so no stiffness is given for them. The higher magnons would be broadened by the electrons' spin flips.", "The remaining notes are on the crystal's structure and ground state.", "The magnetic order is undecided, since a rougher run with opposed spins, which are slight within the atomic spheres, ended near or below parallel spins and wasn't followed up. DFT often gives a metal weak moments that the real one lacks, so this one's may not be real."]}, "run_times": {"this_property": ["r²SCAN single point (10 atoms, 72 k-points, spin-polarised, light settings): 12 s on 4 vCPUs (AMD EPYC).", "r²SCAN single point with exchange couplings (10 atoms, 432 k-points, spin-polarised): 38 min on 16 vCPUs (AMD EPYC).", "UppASD, classical Heisenberg Monte Carlo temperature scan with the model's ground state and spin waves (6 spins and 826 couplings per cell, supercells of some thousands of spins): 36 s on 16 vCPUs (AMD EPYC).", "Together these used 10 vCPU-hours."]}}